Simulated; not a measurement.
{"formula": "Ce2PuO4Te", "space_group": "P4/mmm", "property": "relaxed structure and formation energy", "method": {"name": "r²SCAN+U (U = 1 eV on Ce)", "program": "dft", "known_error": "On oxides and halides of Ce and uranium in our tests, it missed measured formation enthalpies by 0.04 eV per atom on average."}, "notes": ["A learned potential took the relaxation's first steps, and DFT finished it. No distortion of lower symmetry was looked for, except any that an order of spins or orbitals brings, so the crystal may be unstable against one.", "The values with spin–orbit coupling rest on a further run, with no atom moved and the spins started along c. All the others leave it out.", "The hull is built from a list of measured and predicted phases of these elements, in the same method. Most of those were relaxed by a learned potential and then loosely by DFT, which in a few left the potential's cell as it was.", "The energies of the metals with a U, and of O₂, F₂ and Cl₂, each have a shift that is fitted to measured formation enthalpies.", "The density takes Pu's mass number as 244.", "The states at the Fermi level are averaged over about 0.1 eV.", "Our list of phases has no other structure of this formula, so none was compared.", "A partly filled 5f shell has several states in r²SCAN, and a calculation can end in one that is up to 0.1 eV per atom above the lowest, with another gap and another ranking of the magnetic orders.", "The moments on plutonium are the spins alone, without the orbital moment, which opposes the spin and is usually as large or larger. The real moments on plutonium, and their order, may be quite different, or they may vanish.", "Plutonium has no stable isotope, so this crystal is radioactive.", "The formation energy isn't corrected for spin–orbit coupling.", "r²SCAN+U can choose the wrong magnetic order, or give one to a crystal that really has none."], "caution": "Some of these results are doubtful; see the notes after them.", "structure": {"cell": {"a": 3.965, "c": 9.273}, "sites": [["Ce", "2g", 0, 0, 0.2745], ["Pu", "1c", 0.5, 0.5, 0], ["O", "4i", 0, 0.5, 0.1469], ["Te", "1d", 0.5, 0.5, 0.5]], "relaxed_in": "r²SCAN+U (U = 1 eV on Ce)", "before_relaxation": {"source": "a calculated one from the Alexandria database", "space_group": "P4/mmm", "cell": {"a": 3.972, "c": 9.194}, "sites": [["Ce", "2g", 0, 0, 0.272], ["Pu", "1c", 0.5, 0.5, 0], ["O", "4i", 0, 0.5, 0.1515], ["Te", "1d", 0.5, 0.5, 0.5]]}}, "values": {"formation_energy_eV_per_atom": -3.44, "energy_above_hull_meV_per_atom": 19, "band_gap_eV": 0.0, "states_at_fermi_level_per_eV_per_atom": 0.66, "unenhanced_sommerfeld_coefficient_mJ_per_K2_per_mol_of_atoms": 1.56, "density_g_per_cm3": 8.15, "volume_Å3_per_atom": 18.23, "magnetic_order": "ferromagnetic", "kind_of_order_is_decided_in_this_method": true, "net_moment_μB_per_formula_unit": 6.0, "band_gap_with_spin_orbit_eV": 0.0, "states_at_fermi_level_with_spin_orbit_per_eV_per_atom": 0.61, "dimensions_of_bonding": 3, "is_polar": false, "nearest_neighbours_Å": {"Ce–O": 2.31, "Pu–O": 2.41, "Ce–Te": 3.5}, "neighbours": {"Ce": "4 O at 2.31 Å and 4 Te at 3.50 Å [CeO₄Te₄ square antiprism]", "Pu": "8 O at 2.41 Å [PuO₈ cube]", "O": "2 Ce at 2.31 Å and 2 Pu at 2.41 Å", "Te": "8 Ce at 3.50 Å"}, "shortest_distances_of_other_pairs_Å": {"Ce–Pu": 3.79, "Ce–Ce": 3.97, "Pu–Pu": 3.97}, "lowest_mixture_of_other_formulas": [{"formula": "Ce2O2Te", "space_group": "I4/mmm", "share_of_atoms": 0.625, "formation_energy_eV_per_atom": -3.327, "structure_is_from": "the Materials Project"}, {"formula": "PuO2", "space_group": "Fm-3m", "share_of_atoms": 0.375, "formation_energy_eV_per_atom": -3.679, "structure_is_from": "the Materials Project"}], "energy_above_that_mixture_meV_per_atom": 19}, "notes_on_the_results": {"notes": ["Through its 4 O and 4 Te, Ce shares faces with 5 Ce, edges with 4 Ce and 4 Pu, and corners with 8 Ce. Through its 8 O, Pu shares edges with 8 Ce and 4 Pu.", "The formation energy is relative to Ce's fitted energy, distorted δ-Pu (not its usual form, antiferromagnetic in r²SCAN, unlike the real metal), O₂'s fitted energy and trigonal Te.", "The relaxed crystal is itself among the listed phases, one from Alexandria.", "An order of the f orbitals shifts atoms by up to 0.02 Å, which is averaged out in the structure that is given. Before that averaging, Ce has 4 O (1 at 2.28 and 3 at 2.32 Å); Pu has 8 O (2 at 2.39, 2 at 2.40 and 4 at 2.41 Å).", "Occupations of the f shells' natural orbitals, out of 1 for each spin, with U = 1 eV on Ce: Ce, majority 0.84, 0.04, 0.03 × 3, 0.01 × 2 and minority 0.03, 0.02 × 3, 0.01 × 3.", "The electrons with a U may settle in several states, and this is the lowest that a search found in this cell. The orbitals with a U have less symmetry than the starting structure, and the atoms were free to follow. The moment on Ce is the spin alone, without the orbital moment, which opposes the spin and is usually larger.", "r²SCAN puts the filled 5f levels of plutonium too high and the empty ones too low, which can close a gap, and then makes its magnetic order unreliable. Such salts are usually insulators, so the real crystal may well have a gap."]}, "run_times": {"relaxation_and_ground_state": ["The learned potential PET-OMat, first guess at the structure, which DFT may not use (8 atoms): 12 s on 4 vCPUs (Intel Xeon).", "r²SCAN+U single point, 15 runs (spin-polarised): from 18 s (8 atoms, 64 k-points) to 2.5 min (16 atoms, 64 k-points, light settings) on 4 vCPUs, summing to 18 min.", "r²SCAN+U single point, 13 runs (spin-polarised): from 20 s (16 atoms, 72 k-points, light settings) to 33 min (16 atoms, 320 k-points) on 16 vCPUs, summing to 75 min.", "r²SCAN+U search for the lowest filling of the orbitals, 3 runs (8 atoms, spin-polarised, light settings): from 21 s (18 k-points) to 2.4 min (16 k-points) on 4 vCPUs (AMD EPYC), summing to 4.0 min.", "r²SCAN+U relaxation, 9 runs (spin-polarised): from 2.1 min (8 atoms, 252 k-points, 6 steps) to 67 min (16 atoms, 128 k-points, 10 steps) on 16 vCPUs, summing to 3.2 h.", "r²SCAN+U relaxation, 5 runs (16 atoms, spin-polarised, 2 steps): from 11 min to 20 min (both of those: 384 k-points) on 32 vCPUs, summing to 77 min.", "r²SCAN+U relaxation, with its SCF unconverged, 7 runs (16 atoms, spin-polarised): from 2.7 min (126 k-points) to 17 min (384 k-points) on 16 vCPUs (Intel Xeon), summing to 49 min.", "r²SCAN+U single point with band energies, 2 runs (8 atoms, 768 k-points, spin-polarised): 3.9 min (bands at 275 k-points) and 3.9 min (bands at 4 k-points) on 16 vCPUs (Intel Xeon).", "r²SCAN+U single point with density of states (8 atoms, 128 k-points, 1,024-point k-mesh for the density of states, spin-polarised): 1.9 min on 16 vCPUs (Intel Xeon).", "r²SCAN+U+SOC single point with density of states (8 atoms, 128 k-points, 1,024-point k-mesh for the density of states): 6.7 min on 16 vCPUs (Intel Xeon).", "Together these used 131 vCPU-hours."]}}